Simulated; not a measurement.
{"formula": "TmMo6S8", "space_group": "R-3", "property": "electric field gradients and quadrupole couplings", "method": {"name": "r²SCAN", "program": "our DFT code", "known_error": "In our tests on 74 crystals, 83 quadrupole couplings of various elements lay typically 10% from the measured ones, and within 25% four times in five, though small ones can be far off."}, "notes": ["The gradients are for atoms at rest. Vzz is the tensor's principal value of largest size. A coupling is the size of eQVzz/h, for the isotope's tabulated quadrupole moment Q (Stone, IAEA, INDC(NDS)-0833, 2021). A site's number counts its element's sites in the structure's order.", "In our tests on five metals of lanthanides with 4f in the core, each relaxed in both codes, our DFT code's and VASP's gradients at atoms other than the lanthanide and Pt differed by up to a quarter, and small ones and their asymmetries by more.", "Any hyperfine field from the 4f moments of Tm is left out.", "The remaining notes are on the crystal's structure and ground state.", "Tm is calculated as trivalent, with its 4f electrons held in the core, so their moment and levels are left out. Its PAW file is pslibrary's, regenerated with an added f projector that was set by agreement with VASP."], "caution": "Some of these results are doubtful; see the notes after them.", "structure": {"cell": {"a": 9.117, "c": 11.253}, "sites": [["Tm", "3a", 0, 0, 0], ["Mo", "18f", 0.0186, 0.1761, 0.4018], ["S", "6c", 0, 0, 0.2364], ["S", "18f", 0.0034, 0.6213, 0.7486]], "relaxed_in": "r²SCAN", "starting_structure": "a calculated one from the Materials Project"}, "values": {"sites": {"Tm": {"Vzz_1e21_V_per_m2": null}, "Mo": {"Vzz_1e21_V_per_m2": 3.84, "asymmetry": 0.68, "isotope": "95Mo", "quadrupole_coupling_size_MHz": 2.04, "highest_NQR_line_MHz": 0.57}, "S1": {"Vzz_1e21_V_per_m2": 1.28, "asymmetry": 0.0, "Vzz_axis": "along c (towards a neighbouring Tm)", "isotope": "33S", "quadrupole_coupling_size_MHz": 2.15, "highest_NQR_line_MHz": 1.08}, "S2": {"Vzz_1e21_V_per_m2": -3.79, "asymmetry": 0.24, "Vzz_axis": "at 57° to its shortest bond (to Mo)", "isotope": "33S", "quadrupole_coupling_size_MHz": 6.37, "highest_NQR_line_MHz": 3.21}}}, "ground_state": {"method": "r²SCAN", "program": "our DFT code", "energy_above_hull_meV_per_atom": 0, "magnetic_order_without_4f_moments": "none"}, "notes_on_the_results": {"notes": ["In 10²¹ V/m², Vzz comes out as −24.3 (asymmetry 0.00) at Tm. That isn't given as a value, since the 4f electrons are frozen as a round shell, which leaves out their own gradient.", "By Löwdin's projections, S1's p orbital along the axis of Vzz holds 1.49 electrons, and the two across it 1.53 each on average; S2's p orbital along the axis of Vzz holds 1.58 electrons, and the two across it 1.49 each on average. These counts move charge from anions to cations, so they compare only between sites with like neighbours, and to about 0.03 electron. In our tests an imbalance of under 0.2 electron followed the gradient poorly.", "At Mo, a coarser mesh of k-points may change the gradient by up to a quarter, or by 0.04 × 10²¹ V/m² where it is small.", "The remaining notes are on the crystal's structure and ground state.", "The ground state's Fermi level lies about 0.2 eV below a gap of about 1.1 eV, with 1 hole between them for every 15 atoms."]}, "run_times": {"this_property": ["Our DFT code, r²SCAN single point with electric field gradients, 2 runs (15 atoms): 11 s (432 k-points) and 12 s (686 k-points) on 16 vCPUs (AMD EPYC).", "Our DFT code, r²SCAN single point (15 atoms, 432 k-points): 13 s on 16 vCPUs (AMD EPYC).", "Together these used 9.6 vCPU-minutes."]}}